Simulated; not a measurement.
{"formula": "C20H16N4O16Yb2", "space_group": "P-1", "property": "band gap", "method": {"name": "HSE06, without phonons or spin–orbit coupling", "program": "dft", "known_error": "We have no test on such magnets, and in our tests on 44 magnetic insulators of 3d metals HSE06 missed the measured gap by 0.7 eV on average."}, "notes": ["Spin–orbit coupling, which is left out, splits a partly filled f shell, and may change this gap markedly.", "Coordinates of k are in the reciprocal axes of the conventional cell.", "The remaining notes are on the crystal's structure and ground state.", "r²SCAN binds trivalent Yb too weakly, by about 0.6 eV for each Yb atom beyond its usual error, and divalent YbCl₂ by 0.4, in our tests against measurement. It also puts Yb's filled 4f levels too high, which narrows the gap of a compound of divalent Yb or closes it.", "r²SCAN+rVV10 can choose the wrong magnetic order, or give one to a crystal that really has none."], "caution": "The crystal's structure or ground state is in some doubt; see the notes after the results.", "values": {"band_gap_eV": 3.37, "gap_type": "direct", "valence_top_at": "zone-boundary point k = (0.5, 0.5, 0)", "conduction_bottom_at": "zone-boundary point k = (0.5, 0.5, 0)", "least_direct_gap_eV": 3.37, "band_gap_with_spin_orbit_eV": null}, "structure": {"cell": {"a": 6.658, "b": 7.334, "c": 11.896, "alpha": 86.88, "beta": 77.1, "gamma": 81.13}, "sites": [["N", "2i", 0.0932, 0.2856, 0.11], ["N", "2i", 0.2478, 0.6349, 0.8765], ["H", "2i", 0.1059, 0.6008, 0.7368], ["H", "2i", 0.2272, 0.2703, 0.1391], ["H", "2i", 0.2651, 0.8063, 0.533], ["H", "2i", 0.3508, 0.1209, 0.8967], ["H", "2i", 0.3487, 0.4977, 0.2764], ["H", "2i", 0.4167, 0.6854, 0.0693], ["H", "2i", 0.4094, 0.7787, 0.4105], ["H", "2i", 0.4849, 0.649, 0.7923], ["Yb", "2i", 0.3231, 0.1663, 0.4222], ["C", "2i", 0.0572, 0.2403, 0.0062], ["C", "2i", 0.0862, 0.5468, 0.515], ["C", "2i", 0.0908, 0.1377, 0.8161], ["C", "2i", 0.0922, 0.6427, 0.824], ["C", "2i", 0.1257, 0.8084, 0.1745], ["C", "2i", 0.1592, 0.7064, 0.9837], ["C", "2i", 0.1843, 0.1608, 0.9068], ["C", "2i", 0.2302, 0.8483, 0.2673], ["C", "2i", 0.2271, 0.0739, 0.7034], ["C", "2i", 0.2514, 0.7289, 0.0751], ["O", "2i", 0.0286, 0.703, 0.5613], ["O", "2i", 0.1767, 0.1463, 0.6131], ["O", "2i", 0.1882, 0.0088, 0.3073], ["O", "2i", 0.2676, 0.4639, 0.4925], ["O", "2i", 0.3615, 0.7214, 0.2964], ["O", "2i", 0.3736, 0.3636, 0.2613], ["O", "2i", 0.387, 0.9577, 0.7052], ["O", "2i", 0.3943, 0.8445, 0.4859]], "relaxed_in": "r²SCAN+rVV10", "starting_structure": "a measured one from the Crystallography Open Database"}, "ground_state": {"method": "r²SCAN+rVV10", "program": "dft", "energy_above_hull_meV_per_atom": 127, "band_gap_eV": 0.4, "band_gap_with_spin_orbit_eV": 0.46, "magnetic_order": "antiferromagnetic", "kind_of_order_is_decided_in_this_method": false}, "notes_on_the_results": {"notes": ["The valence bands are as high at the zone-boundary point k = (0.5, 0.5, 0.5), to within 0.01 eV.", "The conduction bands are as low at the zone-boundary point k = (0, 0.5, 0), to within 0.01 eV.", "HSE06 with spin–orbit coupling isn't set up here for magnets. The change that the coupling makes in r²SCAN+rVV10 would leave a gap of 3.43 eV, but what it does to this partly filled shell there needn't hold in HSE06.", "The remaining notes are on the crystal's structure and ground state.", "The magnetic order is undecided, since the lowest states are too close to rank with confidence.", "The gap depends on the order: in r²SCAN+rVV10 and on the same k-points, another state, with a net moment of 1.0 μB per formula unit, has a gap that is 0.06 eV narrower."]}, "run_times": {"this_property": ["HSE06 single point with band energies (58 atoms, 18 k-points, bands at 6 k-points, spin-polarised): 38 min on 32 vCPUs (AMD EPYC)."]}}